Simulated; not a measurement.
{"material": "ZrCr₂ on 4H-SiC(0001)", "family": "contacts to silicon carbide", "design": {"semiconductor": "4H-SiC", "face": "(0001)", "contact": "ZrCr2"}, "name": "ZrCr₂ on 4H-SiC(0001)", "semiconductor": "4H-SiC", "semiconductor_face": "(0001)", "contact": "ZrCr2", "contact_structure": "relaxed from COD 1524738", "contact_space_group": "Fd-3m", "spin": "none, so any magnetic order is left out", "terminating_element": null, "segregated_element": null, "method": "Periodic cells of alternating semiconductor and contact, each with two interfaces and its own orientation of the contact, which takes the strain. The learned potential PET-MAD chose each cell's endings and arrangement. Our DFT code then relaxed all but the semiconductor's middle in r²SCAN (PAW, 480 eV). A barrier joins r²SCAN's Fermi level to the bulk's HSE06 band edges through the electrostatic potential in that middle, with spin–orbit coupling in the valence edge. It is the named face's, and the interface energy is the mean of that face's and the opposite one's. The interface energy is against the bulk semiconductor and the strained contact, whose strain energy is the learned potential's, at the chemical potentials given, which are in the middle of any range that is left free, and against the pure element for any added atoms. That with no reservoir has each cell at the potentials that favour it least, of those that the two crystals allow. A relaxation has settled once its forces are under 0.12 eV/Å and the next step promises under 0.03 eV, or once they are under 0.35 eV/Å and two steps have gained under 0.03 eV.", "check_against_measurements": {"summary": "This method failed its comparison with measurements on such contacts. Against 8 published barriers of cleanly laid or reacted contacts on bare 6H-SiC, it was 0.39 eV off (root mean square), and 0.18 eV too high on average. Seven more, on oxygen-covered 3C-SiC, were 0.71 eV too low. Over all 15, the difference between two contacts was 0.51 eV off, which is worse than the 0.41 eV of predicting none, and had the right sign in only 12 of 23 pairs that differ by 0.2 eV or more. Most compounds, and interface energies, are unchecked. The calculated gaps are 0.11 to 0.14 eV under the measured ones in Hara's thesis (Kyoto University). So these values are this method's, and aren't known to be a real contact's.", "properties": {}}, "notes": ["on this polar face the barrier is rough, as the potential's slope in the semiconductor's middle is followed in a straight line to the face", "every interface is clean and at 0 K; the search lets the outer 3 to 4 Å of each crystal mix, which for a reactive metal can take up most or all of the contact, as that may be only 11 Å thick", "the search is short and can miss the lowest arrangement, and the barriers have no image lowering or band bending", "the k-mesh is shifted to leave out the zone's centre, so states at a band's very edge aren't sampled; a negative barrier means that the Fermi level lies in the band, and its size is rough", "VASP supplied the band edges' small steps from the k-mesh to the true extrema, and the spin–orbit shift", "the search could add or remove outer atoms, so the element that meets the contact needn't be the one that usually ends this face"], "caution": "Some of these results are doubtful; see the notes after them.", "electron_barrier_eV": 1.02, "hole_barrier_eV": 2.12, "hse06_band_gap_eV": 3.14, "interface_energy_J_per_m2": 0.24, "interface_energy_with_no_reservoir_J_per_m2": 0.47, "values_are": "means over the cells", "cells_without_a_result": 0, "barrier_standard_error_eV": 0.27, "barrier_standard_error_is": "from the 0.27 eV by which such a contact's cells usually scatter", "chemical_potentials_against_the_elements_eV": {"Si": -0.36, "C": -0.36, "Zr": 0.0, "Cr": 0.0}, "cells": [{"contact_face": "(111)", "contact_strains_percent": [6.0, 6.0], "area_angstrom2": 24.6, "formula": "C25Cr13Si27Zr10", "electron_barrier_eV": 1.02, "hole_barrier_eV": 2.12, "interface_energy_J_per_m2": 0.24, "rough_electron_barrier_at_the_opposite_face_eV": 1.55, "k_mesh": [6, 6, 1], "largest_force_eV_per_angstrom": 0.097, "relaxation_settled": true, "thickest_mixed_layer_angstrom": 2.3, "contact_atoms": 23, "contact_atoms_over_3.6_angstrom_from_the_semiconductors": 10, "structure_from_the_learned_potential": {"lattice_angstrom": [[0.0, 5.327, 0.0], [-4.614, -2.664, 0.0], [0.664, 0.733, 37.587]], "species": ["Cr", "Cr", "Cr", "Zr", "Cr", "Zr", "Si", "Si", "Zr", "Si", "Zr", "C", "C", "C", "Si", "Si", "Si", "C", "C", "C", "Si", "Si", "Si", "C", "C", "C", "Si", "Si", "Si", "C", "C", "C", "Si", "Si", "Si", "C", "C", "C", "Si", "Si", "Si", "C", "C", "C", "Si", "Si", "Si", "C", "C", "C", "Si", "Si", "Si", "C", "C", "C", "Si", "Si", "Si", "Cr", "Zr", "Zr", "C", "Cr", "Cr", "Cr", "Zr", "Cr", "Zr", "Cr", "Cr", "Cr", "Zr", "Cr", "Zr"], "cartesian_positions_angstrom": [[-2.915, -0.888, -17.851], [-0.647, 3.13, -17.858], [-2.918, 1.821, -17.838], [-0.65, 0.448, -16.423], [-3.647, 0.523, -16.069], [-2.109, 3.128, -15.294], [-4.368, -0.854, -14.306], [-4.397, 1.822, -14.155], [-2.098, 0.471, -13.244], [-0.925, 2.836, -12.361], [-3.481, -1.95, -12.028], [-3.069, -0.054, -10.458], [-1.554, 2.714, -10.422], [-0.014, 0.007, -10.305], [-3.089, 1.698, -9.8], [-1.534, -0.852, -9.758], [-0.026, 1.802, -9.743], [-3.066, 1.763, -7.895], [-1.543, 4.435, -7.865], [-0.005, 1.786, -7.862], [-3.075, 3.545, -7.255], [-4.614, 0.894, -7.239], [-1.538, 0.882, -7.238], [-1.539, 0.888, -5.347], [-3.078, -1.78, -5.356], [-4.611, 0.89, -5.348], [-4.613, -0.889, -4.727], [-1.539, 4.438, -4.727], [-3.075, 1.776, -4.723], [-4.614, -0.888, -2.836], [-1.538, 4.44, -2.836], [-3.076, 1.776, -2.836], [-3.076, 0.0, -2.205], [0.0, 0.0, -2.205], [-1.538, 2.664, -2.205], [-3.076, 0.0, -0.312], [0.0, 0.0, -0.312], [-1.538, 2.664, -0.312], [-4.614, -0.888, 0.312], [-1.538, 4.44, 0.312], [-3.076, 1.776, 0.312], [-4.614, -0.888, 2.199], [-1.538, 4.44, 2.199], [-3.076, 1.776, 2.199], [-1.538, 0.888, 2.83], [-3.076, -1.776, 2.83], [-4.614, 0.888, 2.83], [-1.532, 0.89, 4.737], [-3.075, -1.772, 4.737], [-4.614, 0.886, 4.737], [-4.611, -0.887, 5.363], [-1.536, 4.442, 5.343], [-3.074, 1.776, 5.326], [-3.078, 1.774, 7.21], [-1.539, 4.441, 7.244], [-4.613, -0.888, 7.274], [-1.581, 2.667, 7.835], [-4.595, 2.624, 7.849], [-3.053, 0.033, 7.854], [-3.028, 1.774, 9.832], [-0.038, 1.77, 9.852], [-1.539, -0.885, 10.096], [-1.751, 2.608, 11.275], [-3.712, 2.637, 11.861], [-3.771, 0.076, 12.092], [-1.477, 1.028, 12.167], [-1.486, 3.848, 13.34], [0.067, 1.203, 13.966], [-3.045, 1.197, 14.395], [-0.734, 2.535, 15.848], [-3.028, -1.461, 15.846], [-0.735, -0.137, 15.848], [-3.038, 1.203, 17.328], [-1.501, 3.868, 17.777], [0.036, 1.199, 18.236]]}, "structure_relaxed_in_r2scan": {"lattice_angstrom": [[0.0, 5.327, 0.0], [-4.614, -2.664, 0.0], [0.647, 0.699, 37.669]], "species": ["Cr", "Cr", "Cr", "Zr", "Cr", "Zr", "Si", "Si", "Zr", "Si", "Zr", "C", "C", "C", "Si", "Si", "Si", "C", "C", "C", "Si", "Si", "Si", "C", "C", "C", "Si", "Si", "Si", "C", "C", "C", "Si", "Si", "Si", "C", "C", "C", "Si", "Si", "Si", "C", "C", "C", "Si", "Si", "Si", "C", "C", "C", "Si", "Si", "Si", "C", "C", "C", "Si", "Si", "Si", "Cr", "Zr", "Zr", "C", "Cr", "Cr", "Cr", "Zr", "Cr", "Zr", "Cr", "Cr", "Cr", "Zr", "Cr", "Zr"], "cartesian_positions_angstrom": [[-2.957, -0.843, -17.922], [-0.684, 3.161, -17.911], [-2.95, 1.873, -17.906], [-0.721, 0.482, -16.514], [-3.745, 0.543, -16.127], [-2.178, 3.164, -15.402], [-4.427, -0.9, -14.351], [-4.463, 1.904, -14.203], [-2.19, 0.482, -13.36], [-0.954, 2.783, -12.374], [-3.513, -1.901, -12.022], [-3.064, -0.053, -10.452], [-1.54, 2.696, -10.423], [0.0, -0.007, -10.295], [-3.084, 1.698, -9.792], [-1.531, -0.861, -9.769], [-0.021, 1.791, -9.732], [-3.05, 1.757, -7.885], [-1.528, 4.43, -7.863], [0.009, 1.781, -7.854], [-3.06, 3.54, -7.251], [-4.602, 0.891, -7.238], [-1.527, 0.875, -7.235], [-1.532, 0.885, -5.342], [-3.071, -1.782, -5.35], [-4.605, 0.887, -5.344], [-4.607, -0.891, -4.726], [-1.533, 4.436, -4.725], [-3.07, 1.774, -4.723], [-4.614, -0.888, -2.836], [-1.538, 4.44, -2.836], [-3.076, 1.776, -2.836], [-3.076, 0.0, -2.205], [0.0, 0.0, -2.205], [-1.538, 2.664, -2.205], [-3.076, 0.0, -0.312], [0.0, 0.0, -0.312], [-1.538, 2.664, -0.312], [-4.614, -0.888, 0.312], [-1.538, 4.44, 0.312], [-3.076, 1.776, 0.312], [-4.614, -0.888, 2.199], [-1.538, 4.44, 2.199], [-3.076, 1.776, 2.199], [-1.538, 0.888, 2.83], [-3.076, -1.776, 2.83], [-4.614, 0.888, 2.83], [-1.527, 0.886, 4.728], [-3.076, -1.773, 4.728], [-4.614, 0.879, 4.725], [-4.608, -0.889, 5.378], [-1.533, 4.436, 5.342], [-3.073, 1.772, 5.31], [-3.068, 1.766, 7.166], [-1.528, 4.434, 7.228], [-4.602, -0.89, 7.29], [-1.596, 2.662, 7.864], [-4.577, 2.602, 7.866], [-3.026, 0.043, 7.878], [-3.037, 1.803, 9.954], [-0.028, 1.765, 9.87], [-1.536, -0.869, 10.193], [-1.683, 2.634, 11.357], [-3.72, 2.683, 11.912], [-3.823, 0.133, 12.111], [-1.488, 1.055, 12.238], [-1.529, 3.872, 13.416], [0.036, 1.241, 14.024], [-3.091, 1.22, 14.438], [-0.772, 2.564, 15.894], [-3.062, -1.437, 15.89], [-0.765, -0.116, 15.884], [-3.076, 1.212, 17.363], [-1.542, 3.884, 17.793], [-0.009, 1.21, 18.253]]}}], "notes_on_the_results": {"notes": ["in its cell the two crystals have mixed, so the interface isn't abrupt: the barrier there is that of the mixed layer found, and not of the contact's own crystal and face, and the interface energy includes the heat of that reaction, as far as this thin cell and short search let it go", "the search could add or remove atoms at the chemical potentials given, as if from a reservoir, and the interface energy includes what that gained; had the two crystals been their only source, with pure elements left over, the same cells would give 0.47 J/m², or less if those elements reacted in turn"]}, "run_times": ["structure search with the learned potential PET-MAD, 2 runs (75 to 186 atoms): 568 to 1,760 s each on 16 vCPUs (AMD EPYC).", "r²SCAN relaxation in our DFT code (75 atoms): 130 s on 16 vCPUs (AMD EPYC).", "r²SCAN single point in our DFT code (75 atoms): 303 s on 16 vCPUs (AMD EPYC)."]}